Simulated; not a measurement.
{"film": "amorphous In₂O₃", "defect": "one added H", "method": "Plane-wave PAW DFT in VASP 6.6.1, with the potentials In_d, Ga_d_GW, Zn, O and H, at 450 eV, in a periodic amorphous cell of about 72 metal atoms, made self-consistent at the one k-point (¼, ¼, ¼). Each run begins with a rough one in PBEsol, which in a charged cell gives a BRMIX warning, as it starts from neutral atoms. Every run is a single point at a structure that r²SCAN relaxed in our DFT code, in a cell that a learned potential had quenched. A defect's structure is a minimum from a search about one site. It needn't be the lowest there, nor its charge the stable one. The cell has one defect for about 100 O, and a uniform background cancels any charge. Its O are matched to the perfect film's by the least movement, which also names any vacant site, and a distance from the defect is from the nearest of that site and its H. r²SCAN and LAK are meta-GGAs, and HSE06 is a screened hybrid. A quadrupole coupling, as NMR sees it, is C_Q = eQV_zz/h, where V_zz is the largest principal value in size of the electric field gradient at the nucleus, with the atoms at rest and no spin. η is that tensor's asymmetry, from 0 to 1, and near 1 the sign of C_Q means little. Q is 2.85783 for ²H, −25.58 for ¹⁷O, 772 for ¹¹⁵In, 107 for ⁷¹Ga and 122 for ⁶⁷Zn, in mb (Pyykkö, Mol. Phys. 116, 1328, 2018), the last good to 8%. The cores are frozen, so their polarisation is left out. The atoms described are any H, any hydroxyl's O, the nearest metal to any H on metal and, where electrons are trapped, the nearby metal or pair of metals whose spheres gain most s electrons in r²SCAN. Beside an H, those must also match the metals that hold the electrons in our DFT code. If that leaves no O or no metal, the most changed one is added, which is that within 4 Å whose 1s level the defect moves most, up or down. In, Ga and Zn count as bonded to O within 2.65, 2.35 and 2.5 Å, and to H within 2.45, 2.2 and 2.25, and H to O within 1.3.", "film's_making": "The film is modelled by 7 cubic, periodic and stoichiometric cells of 180 atoms, with no surface and no hydrogen of their own. A learned potential cooled each from a melt, at 30 K/ps from 1,900 to 700 K, at no pressure. Most compositions were cooled more slowly, but those like this one then tend to crystallise. 5 more of this film's cells were dropped for beginning to crystallise. r²SCAN relaxed the cells to zero pressure, though a cube keeps a shear stress of about 1 GPa, and aged them: it put a vacancy (neutral, and +2) or a proton at each O, or a hydride beside each metal atom, relaxed, undid that and relaxed again, and kept any form that was over 0.04 eV lower with no O–O or metal–metal bond. A wider search can still find lower ones. A sputtered or ALD film isn't made so, and its structure may differ.", "known_errors": "Against PySCF's r²SCAN with all electrons in 11 small molecules, the gradients at In, Ga and Zn were on average 10 to 12% too small with the usual potentials, and 2 to 4% with semicore ones, which free the next s and p shells. With either they were about 4% too small at O, and 3% too large at H. In four cells of amorphous InGaZnO₄, semicore potentials raised In's by 10%, Ga's by 9% and Zn's by 4%. No value here is corrected for that. In five defects' cells with the usual potentials, a cutoff of 600 eV or four k-points moved an element's in r²SCAN by under 1% on average. No larger cell was tried, and no second code has repeated a film.", "lab_check": "Against seven measured couplings of Zn, Ga and O in crystalline oxides and hydroxides, r²SCAN's median miss was 20%, which misses our bar of 15%, LAK's 20% and HSE06's 18%. r²SCAN's were 20 to 26% too small at three Ga, 43% at the one Zn, and up to 17% too large at three O. With semicore potentials, which we tried afterwards, its median miss was 18%. We found none at In or H, or in a film.", "series": "Quadrupole couplings: added H atoms in amorphous In₂O₃", "cell": {"name": "cell 6, site 127", "atoms_with_no_defect": "In72 O108", "side_Å": 13.45, "film's_density_g/cm³": 6.77}, "charge": "+1", "hydrogen_is": "a hydroxyl", "atoms_within_4_Å_of_the_defect_or_described_below,_by_their_numbers_in_this_cell,_xyz_in_Å": "H 180: 0.00 0.00 0.00; O 127: 0.05 -0.10 0.96; O 117: 2.14 0.31 -0.90; In 34: 2.41 -0.40 1.10; In 8: 0.17 1.92 1.87; In 47: -1.80 -0.81 1.86; O 83: 0.18 2.78 -0.02; In 70: 1.84 2.31 -1.20; O 138: 1.93 -2.48 0.81; O 84: -1.82 1.48 -2.33; O 173: 2.25 1.56 1.87; O 118: -1.92 1.40 2.40; O 134: -1.51 -2.95 0.90; O 76: 1.45 -2.08 -2.40; O 179: -3.31 -1.06 0.41; O 163: -2.09 -1.30 -2.54; O 140: -0.62 -1.89 3.26; In 50: -2.63 -2.60 -0.93; In 35: 0.28 -3.51 1.77", "about_this_form": ["This form is a minimum in r²SCAN, but not in HSE06. Relaxing it in HSE06 in our DFT code led to another structure, with a move of 0.6 Å. All values here, HSE06's included, are at r²SCAN's structure.", "A wider search in r²SCAN has since found a lower form at this site and charge."], "nuclei": [{"nucleus": "²H of atom 180", "is": "a hydroxyl's H", "neighbours_(and_how_many_O_each_metal_has)": "nearest O at 0.971 and 2.35 Å; its O has In at 2.17 Å (6 O), In at 2.21 Å (5 O), In at 2.38 Å (6 O)", "C_Q_MHz": {"r²SCAN": 0.287, "LAK": 0.287, "HSE06": 0.288}, "η": {"r²SCAN": 0.03, "LAK": 0.03, "HSE06": 0.03}}, {"nucleus": "¹⁷O of atom 127", "is": "a hydroxyl's O", "neighbours_(and_how_many_O_each_metal_has)": "In at 2.17 Å (6 O), In at 2.21 Å (5 O), In at 2.38 Å (6 O); H at 0.971 Å", "from_the_defect_Å": 0.97, "in_the_perfect_film": "In at 2.05 Å (6 O), In at 2.05 Å (5 O), In at 2.15 Å (6 O)", "moved_from_there_Å": 0.29, "in_the_perfect_film_in_r²SCAN": {"C_Q_MHz": 5.07, "η": 0.42}, "C_Q_MHz": {"r²SCAN": -6.22, "LAK": -6.52, "HSE06": -6.18}, "η": {"r²SCAN": 0.43, "LAK": 0.38, "HSE06": 0.46}}, {"nucleus": "¹¹⁵In of atom 8", "is": "the most changed metal within 4 Å", "neighbours": "O at 2.08, 2.10, 2.11, 2.21 and 2.22 Å; nearest metal In at 3.31 Å", "from_the_defect_Å": 2.68, "in_the_perfect_film": "O at 2.05, 2.09, 2.10, 2.16 and 2.32 Å; nearest metal In at 3.17 Å", "moved_from_there_Å": 0.05, "in_the_perfect_film_in_r²SCAN": {"C_Q_MHz": -189, "η": 0.3}, "C_Q_MHz": {"r²SCAN": 204, "LAK": 202, "HSE06": 216}, "η": {"r²SCAN": 0.49, "LAK": 0.48, "HSE06": 0.49}}], "other_atoms_within_4_Å": {"columns": "the atom (and its neighbours), its distance from the defect in Å, C_Q in MHz in the perfect film in r²SCAN, the same here in r²SCAN, LAK and HSE06, and η here in r²SCAN", "rows": ["O 117 (In3) 2.35 6.08 5.35 4.84 5.65 0.30", "In 34 (6 O) 2.68 136 242 240 256 0.67", "In 47 (6 O) 2.71 -252 146 146 150 0.80", "O 83 (In3) 2.79 5.03 5.20 4.73 5.51 0.24", "In 70 (4 O) 3.18 176 -135 -135 -142 0.68", "O 138 (In4) 3.24 1.45 1.57 1.37 1.70 0.07", "O 84 (In3) 3.31 4.97 3.91 3.66 4.06 0.93", "O 173 (In3) 3.31 4.11 4.99 4.59 5.26 0.13", "O 118 (In4) 3.38 -1.93 -1.74 -1.66 -1.86 0.56", "O 134 (In4) 3.43 2.82 2.69 2.45 2.89 0.70", "O 76 (In3) 3.49 6.41 6.36 5.90 6.67 0.18", "O 179 (In4) 3.50 2.14 2.28 2.01 2.46 0.59", "O 163 (In3) 3.54 5.60 5.76 5.31 6.07 0.30", "O 140 (In4) 3.82 2.13 2.26 1.99 2.49 0.25", "In 50 (6 O) 3.82 -157 -153 -151 -161 0.62", "In 35 (6 O) 3.94 182 185 184 195 0.59"]}, "run_times": ["r²SCAN ground state, with core levels and field gradients, in VASP, 2 runs (180 to 181 atoms): 550 to 645 s each on 16 vCPUs (AMD EPYC, Intel Xeon).", "LAK ground state, with core levels and field gradients, in VASP (181 atoms): 778 s on 16 vCPUs (AMD EPYC).", "HSE06 ground state, with core levels and field gradients, in VASP (181 atoms): 2,360 s on 16 vCPUs (Intel Xeon)."]}